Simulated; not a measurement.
{"property": "hyperfine couplings of a paramagnetic defect, as ESR and ENDOR would see them", "host": "3C-SiC", "formula": "SiC", "defect": "C on a site of Si next to a vacancy of Si", "symbol": "C_Si–v_Si", "charge": -1, "spin_S": "3/2", "method": "Every coupling is calculated by DFT, and not measured, in the plane-wave PAW program VASP 6.6.1 (a patched build), with the tensors as in Szász, Hornos, Marsman and Gali (Phys. Rev. B 88, 075202). Each is under its method's name: the screened hybrid HSE06; DD-PBE0, an unscreened hybrid with a share of 1/ε∞ = 0.153 of exact exchange (with ε∞ from r²SCAN in our DFT code); the meta-GGA r²SCAN; or the GGA PBEsol. With less exact exchange a trapped carrier tends to spread further. The cell has 216 sites, on r²SCAN's lattice from our DFT code, with the Γ point alone, a cutoff of 400 eV and the PAW files C and Si_GW. The starting structure and the spin came from an earlier search over sites, shapes and spins, in r²SCAN and HSE06 in our DFT code. HSE06 relaxed it at that spin, aiming at forces under 0.05 eV/Å. Each method was then made self-consistent at that one structure and spin, from HSE06's orbitals. The contact term includes VASP's perturbative term for the core's polarisation at C, which VASP finds with a GGA's potential in every method. It leaves out the frozen core's polarisation at Si. The calculation is scalar-relativistic, with no spin–orbit coupling, and so has no g shift and no orbital term. It has no vibrations either. Nuclear spins, moments and abundances are from EasySpin's table, after Stone (IAEA INDC(NDS)-0658 and 0650).", "lab_check": "For nuclei other than transition-metal guests' own, the method passed its check against 73 measured couplings of 45 centres: HSE06's median error in a coupling's size was 7%, with 65 within 30%. DD-PBE0's was 7%, r²SCAN's 10% and PBEsol's 19%. HSE06's median error in 16 measured quadrupole couplings' sizes was 8%, and 58 of 71 centres had the point group of their source's model. Signs weren't checked, and many of the measured values were read from abstracts or from others' tables. Another 8 measured centres have no finished calculation.", "known_error": "In tests in HSE06 on a few centres, the largest coupling of the atom with the most spin changed by up to 7% in a cell twice as large (5 centres, in SiC, AlN, Si₃N₄ and HfO₂), by up to 3% with a higher cutoff and finer grids (9 centres), and by under 1% when relaxed further (10). In the first two of those tests, weaker couplings changed by up to 11% and 6%. All of those were at the Γ point. For five more centres in smaller cells of InGaZnO₄, In₂O₃ and ZnO, three of them at a mean-value point, the higher cutoff and finer grids changed none by over 4%. In narrower gaps the spin reaches further, and the errors are larger: for Se⁺ in Si, in PBEsol, 512 sites on a mesh changed the nearest Si's coupling by about 20%, and a weaker one by over a factor of two. Each PAW file was tested on a few small radicals or free ions, against all-electron X2C in PySCF in the same functional, with the coupling's operator by our own code. Each isotope below has VASP's error in a for the worst test with s-like spin, and for the worst with pure p or d spin, whose a comes from polarisation alone, where there was such a test. Those errors are percentages of the all-electron HSE06 value, and a positive one lies on the side away from zero. With p or d spin, much of r²SCAN's and PBEsol's difference from HSE06 in a is this error in the core's treatment, so b and the atoms' spins compare the functionals more fairly. The field gradients weren't tested in that way. Quadrupole couplings of B, Zn, Ga, Ge and In may be somewhat off. Searching 61 defects again, with three times the random moves, found a lower state at 7 of their 183 stable charges (4%).", "definitions": "Couplings are for H = S·A·I, with the state's whole spin S, and include the sign of the isotope's magnetic moment. The isotropic part a is the contact term. The axial part b is half of the dipolar principal value of largest size, so an axial tensor has a + 2b along its axis and a − b across it. At g = 2, 28.0 MHz splits a line by 1 mT. Vzz is the electric field gradient's principal value of largest size, and η is |Vxx − Vyy|/|Vzz|. In the methods other than HSE06, b and Vzz are from the principal values whose axes lie nearest to HSE06's. An atom's spin is the net spin, in electrons, of all the space that is nearer to it than to any other atom, so a vacancy's is shared among its neighbours. The parts by angular momentum are those within its PAW sphere, which misses much of a diffuse orbital and can take in some of a neighbour's. Places are in Å from the defect's middle. They and the axes are in the Cartesian frame of the primitive cell below. A small v is a vacancy.", "notes": ["Another state, with Sz = 1/2, was relaxed too, and in HSE06 lies 0.11 eV above this one. That one has opposed spins, and so is a mixture of spin states, whose own energies usually lie further apart.", "No mesh was run in this host to show the one k-point's error. In most centres in 4H-SiC a mesh moves some shell's coupling by over a tenth in PBEsol, so some here are probably as rough."], "structure_in_HSE06": {"in_words": "One C lies on a 4-fold site of Si, with 4 C at 1.57 to 1.67 Å. A 4-fold site of Si is empty, 3.12 Å from the C. A host's atom between the sites, with an empty site beside it, has sometimes just swung aside, with its bonds whole.", "atoms_as_element_x_y_z_spin": ["C -1.10 1.10 -0.01 -0.01", "C -0.27 0.27 -1.04 0.72", "C -2.05 0.12 0.96 0.01", "C -0.12 2.05 0.96 0.01", "C -2.07 2.07 -0.97 0.05", "C 2.28 0.05 1.16 0.57", "C -0.06 -2.28 1.17 0.57", "C 2.28 -2.29 -1.15 0.56"]}, "spin_on_all_atoms_by_element": {"HSE06": {"C": 2.87, "Si": 0.13}, "DD-PBE0": {"C": 2.85, "Si": 0.15}, "r²SCAN": {"C": 2.9, "Si": 0.1}, "PBEsol": {"C": 2.78, "Si": 0.22}}, "isotopes": {"¹³C": {"I": "1/2", "γ/2π_MHz/T": 10.708, "natural_abundance_percent": 1.07, "tests_on_radicals": {"with s-like spin": {"all_electron_a_in_HSE06_MHz": 288, "VASP's_error_percent": {"HSE06": 1, "r²SCAN": 9, "PBEsol": 5}}, "with pure p spin": {"all_electron_a_in_HSE06_MHz": 83.2, "VASP's_error_percent": {"HSE06": 5, "r²SCAN": 40, "PBEsol": 19}}, "VASP's_error_in_b_in_HSE06_percent": 3}}, "²⁹Si": {"I": "1/2", "γ/2π_MHz/T": -8.465, "natural_abundance_percent": 4.6832, "tests_on_radicals": {"with s-like spin": {"all_electron_a_in_HSE06_MHz": -416, "VASP's_error_percent": {"HSE06": 1, "r²SCAN": -5, "PBEsol": 2}}, "with pure p spin": {"all_electron_a_in_HSE06_MHz": -145, "VASP's_error_percent": {"HSE06": 3, "r²SCAN": -15, "PBEsol": 8}}, "VASP's_error_in_b_in_HSE06_percent": -1}}}, "about_the_shells": "No symmetry was imposed on the runs. The approximate point group has those of the crystal's operations that keep the nearby atoms within 0.07 Å (0.2 Å in a flexible network, if its bonds match), and the main spins and their couplings within 15%, in HSE06 or on a mesh if one was run. Spins and tensors are averaged over it, since the supercell and its k-point often have less symmetry than the defect. Where they split like nuclei by more than that, the group found is too low. A shell is the nuclei of one element that lie about as far from the defect's middle and whose principal values match within about 5% of the largest, by symmetry or by chance. Its values are their mean, and its place, neighbours and axis are those of one of them. Only the defect's own atoms, those with the most spin and the most strongly coupled are given, and none that lies nearly as close to the defect's image in the next cell. The values are for one frozen structure, whose spin can be gathered on fewer atoms than ESR finds. A real centre that hops or tunnels between like distortions shows their average, and one on another of the host's sites may differ.", "approximate_point_group": "Cs", "shells": [{"nucleus": "¹³C", "count": 1, "role": "the defect's own", "place_Å": "-1.10 1.10 -0.01", "from_the_nearest_atom_with_the_most_spin_Å": 1.57, "neighbours": "4 C at 1.57 to 1.67 Å", "spin_on_each_atom": {"HSE06": -0.01, "DD-PBE0": -0.007, "r²SCAN": -0.013, "PBEsol": 0.0}, "spin_in_its_sphere_in_HSE06": {"s": -0.004, "p": -0.017}, "isotropic_a_MHz": {"DD-PBE0": -7.74, "r²SCAN": -8.03}, "core's_part_of_a_in_HSE06_MHz": 1.04, "axial_b_MHz": {"HSE06": 0.36, "DD-PBE0": 0.39, "r²SCAN": 0.36, "PBEsol": 0.42}, "principal_values_in_HSE06_MHz": [-9.04, -8.91, -7.88], "axis_of_b_in_HSE06": "0.65 -0.65 -0.39"}, {"nucleus": "¹³C", "count": 1, "role": "the one with the most spin in HSE06", "place_Å": "-0.27 0.27 -1.04", "neighbours": "1 C at 1.57 Å and 2 Si at 1.89 Å", "spin_on_each_atom": {"HSE06": 0.718, "DD-PBE0": 0.7, "r²SCAN": 0.717, "PBEsol": 0.648}, "spin_in_its_sphere_in_HSE06": {"s": 0.031, "p": 0.367}, "isotropic_a_MHz": {"DD-PBE0": 40.5, "r²SCAN": 61.7}, "core's_part_of_a_in_HSE06_MHz": -25.3, "axial_b_MHz": {"HSE06": 21.6, "DD-PBE0": 21.3, "r²SCAN": 22.3, "PBEsol": 19.4}, "principal_values_in_HSE06_MHz": [87.5, 23.2, 22.1], "axis_of_b_in_HSE06": "0.55 -0.55 0.63"}, {"nucleus": "¹³C", "count": 2, "place_Å": "-0.06 -2.28 1.17", "from_the_nearest_atom_with_the_most_spin_Å": 3.38, "neighbours": "3 Si at 1.83 Å", "spin_on_each_atom": {"HSE06": 0.571, "DD-PBE0": 0.557, "r²SCAN": 0.569, "PBEsol": 0.522}, "spin_in_its_sphere_in_HSE06": {"s": 0.029, "p": 0.286}, "isotropic_a_MHz": {"DD-PBE0": 44.1, "r²SCAN": 59.2}, "core's_part_of_a_in_HSE06_MHz": -18.9, "axial_b_MHz": {"HSE06": 16.5, "DD-PBE0": 16.1, "r²SCAN": 16.9, "PBEsol": 14.7}, "principal_values_in_HSE06_MHz": [80.4, 31.1, 31.0], "axis_of_b_in_HSE06": "0.60 0.55 -0.59"}, {"nucleus": "¹³C", "count": 1, "place_Å": "2.28 -2.28 -1.15", "from_the_nearest_atom_with_the_most_spin_Å": 3.62, "neighbours": "3 Si at 1.83 Å", "spin_on_each_atom": {"HSE06": 0.562, "DD-PBE0": 0.549, "r²SCAN": 0.56, "PBEsol": 0.515}, "spin_in_its_sphere_in_HSE06": {"s": 0.029, "p": 0.281}, "isotropic_a_MHz": {"DD-PBE0": 43.9, "r²SCAN": 58.6}, "core's_part_of_a_in_HSE06_MHz": -18.5, "axial_b_MHz": {"HSE06": 16.2, "DD-PBE0": 15.9, "r²SCAN": 16.7, "PBEsol": 14.5}, "principal_values_in_HSE06_MHz": [79.7, 31.1, 30.9], "axis_of_b_in_HSE06": "-0.57 0.57 0.59"}, {"nucleus": "¹³C", "count": 1, "place_Å": "-2.07 2.07 -0.97", "from_the_nearest_atom_with_the_most_spin_Å": 2.55, "neighbours": "1 C at 1.67 Å and 3 Si at 1.91 to 1.93 Å", "spin_on_each_atom": {"HSE06": 0.046, "DD-PBE0": 0.046, "r²SCAN": 0.048, "PBEsol": 0.048}, "spin_in_its_sphere_in_HSE06": {"s": 0.007, "p": 0.024}, "isotropic_a_MHz": {"DD-PBE0": 15.6, "r²SCAN": 17.4}, "core's_part_of_a_in_HSE06_MHz": -1.29, "axial_b_MHz": {"HSE06": 1.62, "DD-PBE0": 1.63, "r²SCAN": 1.67, "PBEsol": 1.63}, "principal_values_in_HSE06_MHz": [19.0, 14.2, 14.2], "axis_of_b_in_HSE06": "0.68 -0.68 0.29"}, {"nucleus": "²⁹Si", "count": 2, "place_Å": "1.06 1.09 -2.10", "from_the_nearest_atom_with_the_most_spin_Å": 1.89, "neighbours": "4 C at 1.87 to 1.91 Å", "spin_on_each_atom": {"HSE06": 0.008, "DD-PBE0": 0.009, "r²SCAN": 0.004, "PBEsol": 0.014}, "spin_in_its_sphere_in_HSE06": {"s": -0.004, "p": -0.008, "d": 0.01}, "isotropic_a_MHz": {"DD-PBE0": 10.4}, "axial_b_MHz": {"HSE06": 0.28, "DD-PBE0": 0.23, "r²SCAN": 0.26, "PBEsol": 0.13}, "principal_values_in_HSE06_MHz": [12.0, 11.3, 11.0], "axis_of_b_in_HSE06": "-0.10 -0.65 0.75"}, {"nucleus": "²⁹Si", "count": 2, "place_Å": "-1.04 -1.06 2.11", "from_the_nearest_atom_with_the_most_spin_Å": 3.51, "neighbours": "4 C at 1.83 to 1.94 Å", "spin_on_each_atom": {"HSE06": 0.007, "DD-PBE0": 0.008, "r²SCAN": 0.004, "PBEsol": 0.012}, "spin_in_its_sphere_in_HSE06": {"s": -0.003, "p": -0.006, "d": 0.009}, "isotropic_a_MHz": {"DD-PBE0": 7.63, "r²SCAN": 8.15}, "axial_b_MHz": {"HSE06": -0.22, "DD-PBE0": -0.23, "r²SCAN": -0.2, "PBEsol": -0.22}, "principal_values_in_HSE06_MHz": [8.83, 8.51, 8.01], "axis_of_b_in_HSE06": "-0.31 0.88 0.37"}, {"nucleus": "²⁹Si", "count": 1, "place_Å": "3.28 -3.28 0.02", "from_the_nearest_atom_with_the_most_spin_Å": 5.13, "neighbours": "4 C at 1.83 to 1.91 Å", "spin_on_each_atom": {"HSE06": 0.005, "DD-PBE0": 0.007, "r²SCAN": 0.003, "PBEsol": 0.011}, "spin_in_its_sphere_in_HSE06": {"s": -0.003, "p": -0.006, "d": 0.008}, "isotropic_a_MHz": {"DD-PBE0": 7.77, "r²SCAN": 8.33}, "axial_b_MHz": {"HSE06": 0.11, "DD-PBE0": 0.09, "r²SCAN": 0.1, "PBEsol": 0.03}, "principal_values_in_HSE06_MHz": [8.77, 8.33]}], "zero_field_splitting": {"about": "It's for H = D(Sz² − S(S+1)/3) + E(Sx² − Sy²), and has only the electrons' magnetic dipole interaction, in one spin-polarised determinant. That leaves out spin–orbit coupling, which matters beside heavier atoms, or where two spins share one atom or a diatomic. It isn't corrected for spin contamination, which can change it by tens of per cent. A D or an E under about 150 MHz can be wholly the supercell's, and where E is near D/3, D's sign means little. Unless symmetry makes it zero, a small E beside a large D is rough, and is given only as a bound. It missed its check against 8 measured centres in diamond, SiC and h-BN: HSE06's median error in D's size was 42%, with 6 too large, and PBEsol's was 23%.", "D_MHz": {"HSE06": -376, "DD-PBE0": -345, "r²SCAN": -415, "PBEsol": -271}, "size_of_E_MHz": {"HSE06": 103, "DD-PBE0": 95, "r²SCAN": 112, "PBEsol": 78}, "axis_in_HSE06": "0.56 -0.56 0.62"}, "agreement_between_methods": {"about": "Each is against HSE06. The overlap is 1 − Σ|s − s′|/Σ(|s| + |s′|) over all atoms, and is 1 where their spins are the same. The counts and the mean are over the shells above that have a principal value of 5 MHz or more in HSE06, and the mean is of the changes' sizes, in the principal value whose axis lies nearest to that of HSE06's largest.", "DD-PBE0": {"overlap_of_the_atoms'_spins": 0.98, "shells_with_the_same_sign_of_a": "8 of 8", "same_strongest_shell": true, "mean_change_in_the_largest_principal_value_percent": 7}, "r²SCAN": {"overlap_of_the_atoms'_spins": 0.99, "shells_with_the_same_sign_of_a": "8 of 8", "same_strongest_shell": true, "mean_change_in_the_largest_principal_value_percent": 9}, "PBEsol": {"overlap_of_the_atoms'_spins": 0.93, "shells_with_the_same_sign_of_a": "8 of 8", "same_strongest_shell": true, "mean_change_in_the_largest_principal_value_percent": 19}}, "host_crystal": {"space_group": "F-43m", "primitive_cell_Å": ["2.1783 -2.1783 0.0000", "-2.1783 0.0000 -2.1783", "2.1783 2.1783 0.0000"], "supercell_matrix": [[-3, 0, 3], [-3, 0, -3], [-3, -6, -3]], "nearest_image_Å": 13.1}, "run_times": ["a rough start in PBEsol or PBEsol+U, an HSE06 relaxation, and the couplings in HSE06 and then in the three other methods, in VASP (215 atoms): 6,856 s on 16 vCPUs (Intel Xeon).", "a rough start in PBEsol or PBEsol+U and an HSE06 relaxation of the other state, in VASP (215 atoms): 1,099 s on 16 vCPUs (AMD EPYC)."]}